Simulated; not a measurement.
{"formula": "NaVF6", "space_group": "C2/m", "property": "spin–orbit splittings at the band edges", "method": {"name": "r²SCAN with spin–orbit coupling", "program": "dft", "known_error": "In our tests on 11 semiconductors with no atom heavier than tellurium, r²SCAN's split-off energies were typically 5% under the measured ones (in Carrier and Wei, arXiv:cond-mat/0403409), while its gaps are usually too narrow, and its spin splittings have had only one test against measurement (Sakano et al., arXiv:1205.3005)."}, "notes": ["The bands, and so the gap, were made self-consistent with spin–orbit coupling, with no atom moved.", "The crystal has an inversion, which with time reversal keeps every level twofold, so no band's spins are split.", "Coordinates of k are in the reciprocal axes of the conventional cell.", "The remaining notes are on the crystal's structure and ground state.", "The gap of a halide in r²SCAN is typically 25 to 35% too narrow, by our tests."], "structure": {"cell": {"a": 9.574, "b": 5.746, "c": 5.522, "beta": 125.01}, "sites": [["Na", "2a", 0, 0, 0], ["V", "2d", 0, 0.5, 0.5], ["F", "4i", 0.2827, 0, 0.3773], ["F", "8j", 0.0466, 0.281, 0.7644]], "relaxed_in": "r²SCAN", "starting_structure": "a guess, made by putting other elements into another crystal's structure, and relaxing or resizing it with learned potentials"}, "values": {"r²SCAN_gap_without_the_coupling_eV": 3.63, "r²SCAN_gap_with_the_coupling_eV": 3.63, "valence_top_at": "near k = (0.67, 0, 0)", "conduction_bottom_at": "zone-boundary point k = (1, 0, 0)", "valence_spin_splitting_meV": 0, "valence_spin_splitting_coefficient_α_eV_Å": 0, "conduction_spin_splitting_meV": 0, "conduction_spin_splitting_coefficient_α_eV_Å": 0}, "ground_state": {"method": "r²SCAN", "program": "dft", "energy_above_hull_meV_per_atom": 0, "magnetic_order": "none"}, "notes_on_the_results": {"notes": ["Without the coupling, the valence edge at the zone-boundary point k = (1, 0, 0) has three levels within 211 meV. With it, the second pair of levels there lies 181 meV lower than the first, and the third 217 meV lower. The closest fit to one threefold level has a split-off energy of 32 meV. That doesn't count as a value, since unrelated levels can fit so small an energy by chance.", "Without the coupling, the conduction edge at the zone-boundary point k = (1, 0, 0) has three levels within 191 meV. With it, the second pair of levels there lies 123 meV higher than the first, and the third 200 meV higher. The closest fit to one threefold level has a split-off energy of 50 meV. That doesn't count as a value, since unrelated levels can fit so small an energy by chance."]}, "run_times": {"this_property": ["r²SCAN+SOC single point with band energies (8 atoms, 4×4×4 k-mesh, with a search for the band edges over many further k-points): 7 s on 16 vCPUs (AMD EPYC)."]}}